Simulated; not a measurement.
{"formula": "Cs2SrGeBr6", "space_group": "Fm-3m", "property": "electric field gradients and quadrupole couplings", "method": {"name": "r²SCAN+rVV10", "program": "dft", "known_error": "In our tests on 74 crystals, 83 quadrupole couplings of various elements lay typically 10% from the measured ones, and within 25% four times in five, though small ones can be far off."}, "notes": ["The gradients are for atoms at rest. Vzz is the tensor's principal value of largest size. A coupling is the size of eQVzz/h, for the isotope's tabulated quadrupole moment Q (Stone, IAEA, INDC(NDS)-0833, 2021).", "The remaining notes are on the crystal's structure and ground state.", "The gap of a halide in r²SCAN+rVV10 is typically 25 to 35% too narrow, by our tests."], "values": {"sites": {"Cs": {"Vzz_1e21_V_per_m2": 0.0}, "Sr": {"Vzz_1e21_V_per_m2": 0.0}, "Ge": {"Vzz_1e21_V_per_m2": 0.0}, "Br": {"Vzz_1e21_V_per_m2": 15.6, "asymmetry": 0.0, "Vzz_axis": "along ⟨100⟩ (along its bonds to Ge and Sr)", "isotope": "79Br", "quadrupole_coupling_size_MHz": 116, "highest_NQR_line_MHz": 58.1}}}, "structure": {"cell": {"a": 11.431}, "sites": [["Cs", "8c", 0.25, 0.25, 0.25], ["Sr", "4a", 0, 0, 0], ["Ge", "4b", 0.5, 0.5, 0.5], ["Br", "24e", 0.2586, 0, 0]], "relaxed_in": "r²SCAN+rVV10", "starting_structure": "a calculated one from the Alexandria database"}, "ground_state": {"method": "r²SCAN+rVV10", "program": "dft", "energy_above_hull_meV_per_atom": 47, "magnetic_order": "none"}, "notes_on_the_results": {"notes": ["Among the atoms of Br, Vzz lies along 3 different directions.", "By Löwdin's projections, Br's p orbital along the axis of Vzz holds 1.68 electrons, and the two across it 1.86 each on average. These counts move charge from anions to cations, so they compare only between sites with like neighbours, and to about 0.03 electron. In our tests an imbalance of under 0.2 electron followed the gradient poorly."]}, "run_times": {"this_property": ["r²SCAN+rVV10 single point with electric field gradients (10 atoms, 5×5×5 k-mesh): 12 s on 4 vCPUs (Intel Xeon).", "r²SCAN+rVV10 single point (10 atoms, 5×5×5 k-mesh): 13 s on 4 vCPUs (Intel Xeon).", "Together these used 1.7 vCPU-minutes."]}}